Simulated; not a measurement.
{"formula": "Pb3MgCl8", "space_group": "R-3m", "property": "orbital make-up of the electronic states", "method": {"name": "r²SCAN+rVV10, with Löwdin's projections of the states", "program": "our DFT code", "known_error": "In our tests on 61 crystals, our DFT code and VASP agreed within 0.05 eV on a centre and 1 point on a share nine times in ten, but another choice of orbitals often changes a share by 10 to 60% of itself, and typically moves a centre by 0.1 eV, or by 0.3 for an early metal's d and 0.7 for a metal's p."}, "notes": ["Our DFT code projects the states on free atoms' orbitals, made orthogonal by Löwdin's method, and our own script averages over energy, so counts and shares are approximate.", "A shell's centre is the mean energy of the middle 80% of its filled states, over all its element's atoms, and its marks are the means around their 10% and 90% points. Its count includes its share of the bonds, so a formally empty shell has one too.", "Energies are from the valence-band top, and states are counted down to −17 eV. A shell may have gaps between its marks, so its centre is a mean and needn't be a level. Weight in a distant band can pull a mark far out, and the centre too.", "The shares of the highest filled and the lowest empty state are means over any states that are degenerate with them. Those within 0.3 eV can differ, since a flatter band nearby can outweigh that state.", "The rest of the states lies in shells that aren't named, such as most elements' outer s, or in no orbital, as between the atoms. Most metals' empty p shells aren't projected on, so their neighbours' counts and shares take in part of that weight.", "These states are calculated without spin–orbit coupling, which would split Pb 6p.", "The remaining notes are on the crystal's structure and ground state.", "Without spin–orbit coupling, the gap in r²SCAN+rVV10 of a halide of Tl or Pb is typically about 10% too narrow.", "With spin–orbit coupling a gap in r²SCAN+rVV10 is usually too narrow, so it needn't be nearer the real one than the gap without."], "structure": {"cell": {"a": 8.358, "c": 17.096}, "sites": [["Pb", "9d", 0.5, 0, 0.5], ["Mg", "3b", 0, 0, 0.5], ["Cl", "6c", 0, 0, 0.2553], ["Cl", "18h", 0.1477, 0.8523, 0.5821]], "relaxed_in": "r²SCAN+rVV10", "starting_structure": "a calculated one from the Alexandria database"}, "values": {"filled_shells": {"Pb 6s": {"electrons_per_atom": 2.0, "centre_eV": -5.88, "lower_mark_eV": -7.4, "upper_mark_eV": -0.3}, "Pb 6p": {"electrons_per_atom": 1.2, "centre_eV": null, "lower_mark_eV": null, "upper_mark_eV": -1.8}, "Cl 3p": {"electrons_per_atom": 5.5, "centre_eV": -1.89, "lower_mark_eV": -3.4, "upper_mark_eV": -0.6}}, "shares_within_0.3_eV_of_the_valence_band_top_percent": {"Cl 3p": 79, "Pb 6s": 20, "the rest": 1}, "shares_within_0.3_eV_of_the_conduction_band_bottom_percent": {"Pb 6p": 79, "Cl 3p": 10, "the rest": 11}, "shares_of_the_highest_filled_state_percent": {"Cl 3p": 79, "Pb 6s": 20, "the rest": 1}, "shares_of_the_lowest_empty_state_percent": {"Pb 6p": 80, "Cl 3p": 8, "the rest": 12}}, "ground_state": {"method": "r²SCAN+rVV10", "program": "our DFT code", "energy_above_hull_meV_per_atom": 92, "magnetic_order": "none"}, "notes_on_the_results": {"notes": ["Part of Pb 6p lies far down, among the s bands, which pull its lower mark down to −14.2 eV, and can pull its centre too, which comes out at −4.44 eV, so neither is given as a value."]}, "run_times": {"this_property": ["Our DFT code, r²SCAN+rVV10 single point with density of states (12 atoms, 4×4×4 k-mesh, 9×9×9 k-mesh for the density of states): 15 s on 16 vCPUs (Intel Xeon)."]}}